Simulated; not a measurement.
{"material": "amorphous Al₂Zr₂O₇ on 3C-SiC", "family": "amorphous insulators on silicon, germanium and other cubic channels", "design": {"channel": "3C-SiC", "host": "Al", "guest": "Zr", "share": 0.5, "nitrogen": 0}, "what": "one cell of amorphous Al₂Zr₂O₇", "formula": "Al20Zr20O70", "method": "Quenched from the melt with the learned potential PET-MAD, which also gave the vibrations, and relaxed with its cell in r²SCAN (our DFT code). The gap with vibrations is from one snapshot, so its difference from the gap at rest is noisy. A gap is at Γ. It passes over one filled level for every 20 anions, and up to as many empty ones that are spread over fewer than ten atoms. The optical permittivity is from r²SCAN in VASP.", "check_against_measurements": {"summary": "This method failed its check, against internal photoemission from one group on 12 channels and photoemission from seven groups on silicon. Between channels, a change in the insulator's conduction edge over the channel's valence edge was 0.68 eV off (root mean square), where 0.5 was allowed and predicting no change gives 0.70. A change of insulator was 0.69 eV off for electrons, against 0.64, and 0.87 for holes, against 0.92. Without silica, both were about twice as far off as predicting no change. Against internal photoemission, the conduction edges of insulators other than silica lay 0.5 eV too low on silicon, on average, and 0.5 eV too high on germanium. Barriers for holes were 0.7 eV too high on average, and Al₂O₃'s and HfO₂'s on silicon 0.9 to 2.3 eV too high. Nine of the alloy channels weren't compared, SiGe among them. The channel's gap, which the barrier for electrons subtracts, is unchecked, as are the density, the permittivity and the bonds.", "properties": {}}, "caveats": ["By our own rule, a cell is partly crystallised if its cations' strongest Bragg peak is over half a perfect crystal's. Glassy ones have 0.15 to 0.4 of it, and some lie between.", "The hybrid's gaps of these glasses can miss those of real films by about 2 eV either way. Silica's is 9.9 eV against a measured 8.9 (Afanas'ev and Stesmans, 2000)."], "quench_ps": 13.8, "partly_crystallised": false, "density_g_cm3": 4.313, "optical_permittivity_zz": 3.694, "gap_ev": {"r2scan": 4.463, "hse06": 5.599, "dielectric_dependent_pbe0": 6.572, "dielectric_dependent_pbe0_with_vibrations": 6.319}, "cations": {"Al": {"anions_around": 4.3, "median_bond_angstrom": 1.79}, "Zr": {"anions_around": 6.75, "median_bond_angstrom": 2.147}}, "largest_force_left_ev_angstrom": 0.034, "structure_from_learned_potential": {"lattice_angstrom": [[11.046, 0.0, 0.0], [0.0, 11.046, 0.0], [0.0, 0.0, 11.046]], "sites_fractional": [["O", 0.3687, 0.4858, 0.0741], ["O", 0.9598, 0.1456, 0.8179], ["O", 0.6667, 0.7047, 0.0229], ["O", 0.0499, 0.5676, 0.9164], ["O", 0.7779, 0.3265, 0.2472], ["Al", 0.2694, 0.2684, 0.6441], ["O", 0.0071, 0.575, 0.5008], ["O", 0.5043, 0.1944, 0.1635], ["O", 0.8747, 0.965, 0.9607], ["Zr", 0.6368, 0.2062, 0.2913], ["O", 0.7341, 0.0493, 0.3523], ["Al", 0.5312, 0.782, 0.0544], ["O", 0.8137, 0.4165, 0.4735], ["O", 0.1922, 0.0793, 0.3599], ["Al", 0.4166, 0.4003, 0.3926], ["O", 0.3591, 0.9378, 0.4912], ["Al", 0.8182, 0.1052, 0.0076], ["Zr", 0.9156, 0.4998, 0.8047], ["Al", 0.302, 0.5668, 0.6788], ["Zr", 0.8038, 0.0054, 0.5212], ["Al", 0.3451, 0.6104, 0.1719], ["O", 0.3713, 0.2827, 0.5096], ["O", 0.6332, 0.8109, 0.7594], ["Al", 0.6999, 0.9552, 0.2106], ["O", 0.1928, 0.3799, 0.9901], ["O", 0.1655, 0.9765, 0.7193], ["O", 0.3797, 0.8808, 0.7184], ["O", 0.0779, 0.9031, 0.1419], ["O", 0.1484, 0.2273, 0.1548], ["O", 0.5684, 0.9329, 0.0852], ["O", 0.7058, 0.1813, 0.925], ["Al", 0.6803, 0.4597, 0.2277], ["O", 0.2827, 0.8741, 0.937], ["O", 0.9264, 0.6855, 0.0862], ["O", 0.2931, 0.9418, 0.2058], ["O", 0.9066, 0.9057, 0.66], ["Zr", 0.9551, 0.2895, 0.2154], ["Zr", 0.6692, 0.3923, 0.5658], ["Zr", 0.4628, 0.1131, 0.5184], ["O", 0.7141, 0.0963, 0.1331], ["Zr", 0.1638, 0.6109, 0.3903], ["O", 0.5633, 0.3903, 0.3084], ["O", 0.4384, 0.6494, 0.6953], ["O", 0.8166, 0.856, 0.1672], ["O", 0.2307, 0.2273, 0.8231], ["Zr", 0.3595, 0.3897, 0.9071], ["O", 0.9912, 0.9919, 0.4465], ["Al", 0.6796, 0.7363, 0.3813], ["Zr", 0.6563, 0.3697, 0.9136], ["O", 0.7324, 0.3348, 0.7312], ["O", 0.7954, 0.7985, 0.4705], ["O", 0.3326, 0.3037, 0.2828], ["O", 0.3518, 0.1236, 0.6653], ["Zr", 0.0816, 0.2364, 0.9527], ["Al", 0.0812, 0.6952, 0.8291], ["O", 0.0368, 0.819, 0.913], ["Zr", 0.5479, 0.1029, 0.0091], ["Zr", 0.9975, 0.9695, 0.8049], ["Al", 0.3487, 0.7714, 0.8337], ["O", 0.1048, 0.432, 0.3399], ["O", 0.963, 0.3778, 0.6744], ["O", 0.3032, 0.4158, 0.7264], ["Zr", 0.4279, 0.8601, 0.3335], ["Zr", 0.9658, 0.7553, 0.5423], ["O", 0.1308, 0.0507, 0.949], ["Zr", 0.3016, 0.0518, 0.8364], ["O", 0.4634, 0.7202, 0.9248], ["O", 0.2314, 0.6718, 0.7848], ["O", 0.6083, 0.2294, 0.4784], ["Zr", 0.3261, 0.1341, 0.2195], ["Al", 0.8747, 0.2492, 0.7309], ["O", 0.0073, 0.4367, 0.131], ["O", 0.4408, 0.7327, 0.1759], ["Al", 0.042, 0.5796, 0.0748], ["O", 0.0278, 0.7489, 0.3555], ["O", 0.3403, 0.0875, 0.0332], ["O", 0.975, 0.6637, 0.7158], ["Al", 0.2578, 0.8995, 0.6092], ["Al", 0.7762, 0.7016, 0.1354], ["Zr", 0.1304, 0.8966, 0.3241], ["Al", 0.5284, 0.6183, 0.5689], ["Al", 0.2134, 0.9518, 0.0565], ["Al", 0.0767, 0.1329, 0.4551], ["O", 0.4673, 0.0625, 0.3381], ["O", 0.9382, 0.1799, 0.0744], ["O", 0.9735, 0.2336, 0.3854], ["O", 0.1784, 0.6067, 0.157], ["Al", 0.9475, 0.8525, 0.057], ["O", 0.1287, 0.2429, 0.5626], ["O", 0.1439, 0.8076, 0.5489], ["Zr", 0.9949, 0.3918, 0.4951], ["O", 0.8447, 0.1542, 0.6033], ["O", 0.9286, 0.3467, 0.8971], ["O", 0.6641, 0.573, 0.6428], ["O", 0.5027, 0.4732, 0.5133], ["Al", 0.5427, 0.9319, 0.726], ["O", 0.332, 0.5253, 0.3098], ["O", 0.4955, 0.0259, 0.8479], ["O", 0.602, 0.0087, 0.5981], ["O", 0.7216, 0.6176, 0.2665], ["Zr", 0.6126, 0.6479, 0.8258], ["O", 0.4874, 0.2678, 0.9268], ["O", 0.7561, 0.5379, 0.8696], ["Zr", 0.2158, 0.4034, 0.1807], ["O", 0.2668, 0.7643, 0.3441], ["O", 0.5196, 0.4819, 0.8562], ["O", 0.5349, 0.7197, 0.4502], ["O", 0.6694, 0.4388, 0.0732], ["O", 0.6137, 0.8519, 0.2951], ["O", 0.2503, 0.5622, 0.535]]}, "structure_after_r2scan": {"lattice_angstrom": [[10.783, -0.023, -0.101], [-0.023, 11.181, -0.32], [-0.101, -0.32, 11.136]], "sites_fractional": [["O", 0.3755, 0.4846, 0.085], ["O", 0.9674, 0.1461, 0.8162], ["O", 0.6604, 0.7044, 0.0264], ["O", 0.0409, 0.5672, 0.9069], ["O", 0.7814, 0.3288, 0.2516], ["Al", 0.2831, 0.2739, 0.6283], ["O", 0.9925, 0.581, 0.4806], ["O", 0.5088, 0.1948, 0.1756], ["O", 0.8721, 0.9668, 0.9589], ["Zr", 0.6471, 0.2062, 0.2998], ["O", 0.7366, 0.0469, 0.3529], ["Al", 0.5233, 0.7841, 0.0548], ["O", 0.8202, 0.415, 0.4877], ["O", 0.1866, 0.0856, 0.3441], ["Al", 0.4181, 0.405, 0.3948], ["O", 0.3502, 0.9463, 0.4899], ["Al", 0.8196, 0.1057, 0.0141], ["Zr", 0.9024, 0.4987, 0.7931], ["Al", 0.2935, 0.5527, 0.6732], ["Zr", 0.8049, 0.0035, 0.5218], ["Al", 0.3443, 0.613, 0.1797], ["O", 0.3835, 0.2787, 0.5022], ["O", 0.6298, 0.8023, 0.7655], ["Al", 0.6967, 0.9533, 0.2105], ["O", 0.1847, 0.3975, 0.9896], ["O", 0.1671, 0.9767, 0.7113], ["O", 0.3833, 0.8757, 0.7103], ["O", 0.0761, 0.9044, 0.1298], ["O", 0.1571, 0.2348, 0.1446], ["O", 0.5626, 0.9342, 0.0912], ["O", 0.7071, 0.1804, 0.9323], ["Al", 0.6822, 0.4591, 0.2336], ["O", 0.2827, 0.877, 0.922], ["O", 0.927, 0.6847, 0.0807], ["O", 0.2938, 0.9423, 0.1996], ["O", 0.9102, 0.9058, 0.6564], ["Zr", 0.9625, 0.3014, 0.2207], ["Zr", 0.6686, 0.3939, 0.5674], ["Zr", 0.4697, 0.1102, 0.5229], ["O", 0.7181, 0.0933, 0.1377], ["Zr", 0.1614, 0.621, 0.3943], ["O", 0.5725, 0.3927, 0.3245], ["O", 0.4291, 0.6458, 0.6939], ["O", 0.8157, 0.8556, 0.1624], ["O", 0.2436, 0.227, 0.8531], ["Zr", 0.3587, 0.3873, 0.9113], ["O", 0.9991, 0.9939, 0.4434], ["Al", 0.6749, 0.7374, 0.38], ["Zr", 0.6626, 0.3671, 0.9189], ["O", 0.7364, 0.3396, 0.7291], ["O", 0.7947, 0.8028, 0.4683], ["O", 0.3329, 0.312, 0.2838], ["O", 0.3596, 0.1374, 0.6704], ["Zr", 0.0795, 0.2433, 0.9547], ["Al", 0.0734, 0.6894, 0.8225], ["O", 0.0289, 0.8165, 0.9041], ["Zr", 0.5479, 0.1049, 0.0154], ["Zr", 0.9994, 0.9706, 0.8076], ["Al", 0.3483, 0.7663, 0.8197], ["O", 0.0976, 0.4325, 0.3276], ["O", 0.975, 0.3741, 0.6733], ["O", 0.3035, 0.4074, 0.7269], ["Zr", 0.4226, 0.8712, 0.3253], ["Zr", 0.9611, 0.7516, 0.5433], ["O", 0.1309, 0.0504, 0.9457], ["Zr", 0.3034, 0.0537, 0.8337], ["O", 0.4545, 0.7174, 0.9241], ["O", 0.2251, 0.6627, 0.7801], ["O", 0.6189, 0.224, 0.4848], ["Zr", 0.3244, 0.1399, 0.2207], ["Al", 0.8833, 0.2516, 0.7334], ["O", 0.9972, 0.4365, 0.1206], ["O", 0.4362, 0.7366, 0.1749], ["Al", 0.0399, 0.5728, 0.0652], ["O", 0.0271, 0.7567, 0.3568], ["O", 0.3439, 0.0825, 0.0379], ["O", 0.9628, 0.6556, 0.7079], ["Al", 0.2574, 0.8909, 0.6035], ["Al", 0.7763, 0.6985, 0.1362], ["Zr", 0.1221, 0.9009, 0.3091], ["Al", 0.534, 0.6246, 0.5757], ["Al", 0.2161, 0.9528, 0.0473], ["Al", 0.0768, 0.1366, 0.4497], ["O", 0.4669, 0.0625, 0.3409], ["O", 0.9411, 0.1881, 0.0759], ["O", 0.9758, 0.2414, 0.3883], ["O", 0.1752, 0.6057, 0.1588], ["Al", 0.9408, 0.8491, 0.0467], ["O", 0.1378, 0.2439, 0.558], ["O", 0.1543, 0.7751, 0.5567], ["Zr", 0.0132, 0.3997, 0.4999], ["O", 0.8504, 0.1498, 0.6076], ["O", 0.9173, 0.3468, 0.887], ["O", 0.6684, 0.573, 0.6535], ["O", 0.4945, 0.4797, 0.5222], ["Al", 0.5481, 0.9262, 0.7272], ["O", 0.3322, 0.5352, 0.3178], ["O", 0.4993, 0.0251, 0.849], ["O", 0.6066, 0.0016, 0.6023], ["O", 0.7221, 0.6195, 0.2656], ["Zr", 0.6095, 0.6427, 0.8347], ["O", 0.4902, 0.27, 0.9426], ["O", 0.7538, 0.5377, 0.8832], ["Zr", 0.2188, 0.4094, 0.1787], ["O", 0.2626, 0.771, 0.3409], ["O", 0.5196, 0.4751, 0.8568], ["O", 0.538, 0.7181, 0.4577], ["O", 0.6719, 0.4379, 0.0802], ["O", 0.6123, 0.8513, 0.2969], ["O", 0.2144, 0.5212, 0.538]]}, "run_times": ["r²SCAN and HSE06 on the channel's crystal in our DFT code (8 atoms): 9 s on 16 vCPUs (AMD EPYC).", "melt, quench and vibrations of the glass with PET-MAD, 6 runs (110 atoms): 1,083 to 4,447 s each on 4 vCPUs (AMD EPYC, Intel Xeon).", "r²SCAN relaxation of the glass in our DFT code, 6 runs (110 atoms): 102 to 348 s each on 16 vCPUs (AMD EPYC, Intel Xeon).", "levels of the glass in our DFT code, once with HSE06 and twice with dielectric-dependent PBE0, 6 runs (110 atoms): 188 to 1,112 s each on 16 vCPUs (AMD EPYC, Intel Xeon).", "melt and quench of the insulator on the channel with PET-MAD, 10 runs (238 atoms): 722 to 1,669 s each on 16 vCPUs (AMD EPYC, Intel Xeon).", "r²SCAN relaxation of the stack in our DFT code, 10 runs (238 atoms): 78 to 240 s each on 16 vCPUs (AMD EPYC, Intel Xeon)."]}